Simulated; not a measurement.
{"formula": "BaAg2GeTeS3", "space_group": "P1", "property": "electric field gradients and quadrupole couplings", "method": {"name": "r²SCAN+rVV10", "program": "dft", "known_error": "In our tests on 74 crystals, 83 quadrupole couplings of various elements lay typically 10% from the measured ones, and within 25% four times in five, though small ones can be far off."}, "notes": ["The gradients are for atoms at rest. Vzz is the tensor's principal value of largest size. A coupling is the size of eQVzz/h, for the isotope's tabulated quadrupole moment Q (Stone, IAEA, INDC(NDS)-0833, 2021). A site's number counts its element's sites in the structure's order.", "Spin–orbit coupling is left out, which can move the gradients at and beside Te. In our tests it moved some heavy elements' by next to nothing, and Bi's in Bi₂Se₃ by over half.", "The remaining notes are on the crystal's structure and ground state.", "r²SCAN+rVV10 puts Cu's and Ag's filled d levels too high, so such a compound's gap is typically 0.6 to 1.1 eV too narrow, and can close."], "caution": "Some of these results are doubtful; see the notes after them.", "structure": {"cell": {"a": 6.277, "b": 6.355, "c": 6.509, "alpha": 112.88, "beta": 114.03, "gamma": 98.78}, "sites": [["Ag", "1a", 0, 0, 0], ["Ag", "1a", 0.4074, 0.3532, 0.0298], ["Ba", "1a", 0.2233, 0.6607, 0.5462], ["Ge", "1a", 0.6632, 0.1142, 0.4728], ["Te", "1a", 0.0145, 0.497, 0.9019], ["S", "1a", 0.3162, 0.1445, 0.4726], ["S", "1a", 0.6607, 0.1095, 0.1278], ["S", "1a", 0.7252, 0.79, 0.5029]], "relaxed_in": "r²SCAN+rVV10", "starting_structure": "a calculated one from the Open Quantum Materials Database"}, "values": {"sites": {"Ag1": {"Vzz_1e21_V_per_m2": -10.3, "asymmetry": 0.4}, "Ag2": {"Vzz_1e21_V_per_m2": -14.0, "asymmetry": 0.59}, "Ba": {"Vzz_1e21_V_per_m2": 3.05, "asymmetry": 0.99, "isotope": "137Ba", "quadrupole_coupling_size_MHz": 17.4, "highest_NQR_line_MHz": 10.0}, "Ge": {"Vzz_1e21_V_per_m2": 2.04, "asymmetry": 0.92, "isotope": "73Ge", "quadrupole_coupling_size_MHz": 9.68, "highest_NQR_line_MHz": 1.5}, "Te": {"Vzz_1e21_V_per_m2": 42.2, "asymmetry": 0.75}, "S1": {"Vzz_1e21_V_per_m2": 12.7, "asymmetry": 0.59, "Vzz_axis": "towards a neighbouring Ge", "isotope": "33S", "quadrupole_coupling_size_MHz": 21.3, "highest_NQR_line_MHz": 11.2}, "S2": {"Vzz_1e21_V_per_m2": 12.8, "asymmetry": 0.64, "Vzz_axis": "along c (towards a neighbouring Ge)", "isotope": "33S", "quadrupole_coupling_size_MHz": 21.5, "highest_NQR_line_MHz": 11.5}, "S3": {"Vzz_1e21_V_per_m2": 12.5, "asymmetry": 0.66, "Vzz_axis": "towards a neighbouring Ge", "isotope": "33S", "quadrupole_coupling_size_MHz": 21.0, "highest_NQR_line_MHz": 11.2}}}, "ground_state": {"method": "r²SCAN+rVV10", "program": "dft", "energy_above_hull_meV_per_atom": 50, "magnetic_order": "none"}, "notes_on_the_results": {"notes": ["By Löwdin's projections, S1's p orbital along the axis of Vzz holds 1.32 electrons, and the two across it 1.71 each on average; S2's p orbital along the axis of Vzz holds 1.33 electrons, and the two across it 1.71 each on average; S3's p orbital along the axis of Vzz holds 1.32 electrons, and the two across it 1.71 each on average. These counts move charge from anions to cations, so they compare only between sites with like neighbours, and to about 0.03 electron. In our tests such counts followed large changes of a gradient, but not always those of about 10%.", "Where the asymmetry is near 1, Vzz's sign and axis say little."]}, "run_times": {"this_property": ["r²SCAN+rVV10 single point with electric field gradients (8 atoms, 6×6×6 k-mesh): 26 s on 16 vCPUs (AMD EPYC).", "r²SCAN+rVV10 single point (8 atoms, 6×6×6 k-mesh): 17 s on 16 vCPUs (AMD EPYC).", "Together these used 11 vCPU-minutes."]}}